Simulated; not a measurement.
{"formula": "TiO", "space_group": "P-62m", "property": "phonon-limited electrical resistivity", "method": {"name": "Harmonic phonons and their coupling to the electrons by linear response in r²SCAN, without spin–orbit coupling, and then the Boltzmann equation, whose result our own script scales to the converged plasma energy", "program": "dft", "known_error": "In our tests it gave 0.35 to 1.6 times the measured resistivities of 37 compounds, and typically 0.85 times."}, "notes": ["The mesh of phonons stands for a supercell 11 Å wide. The electrons' smearing of 0.4 eV, with which the phonons were calculated, can hide a weak charge-density wave. For the sums over the Fermi surface, the phonons and their coupling were interpolated onto a much denser mesh.", "The resistivity that is given without an axis is the inverse of the conductivity's mean over directions, the mean free path is a mean too, and the plasma energy a root mean square.", "In our tests on 20 superconductors, λ in r²SCAN was typically 1.5 times the value inferred from experiment."], "structure": {"cell": {"a": 4.978, "c": 2.868}, "sites": [["Ti", "1a", 0, 0, 0], ["Ti", "2d", "1/3", "2/3", 0.5], ["O", "3f", 0.3944, 0, 0]], "relaxed_in": "r²SCAN", "starting_structure": "a calculated one from the Materials Project"}, "values": {"resistivity_300K_microohm_cm": 25, "resistivity_by_axis_300K_microohm_cm": {"a": 24, "c": 27}, "resistivity_rise_300K_percent_per_K": 0.45, "resistivity_77K_microohm_cm": 1.7, "resistivity_of_8nm_wire_along_best_of_three_axes_300K_microohm_cm": 68, "current_weighted_mean_free_path_300K_nm": 24, "drude_lifetime_300K_fs": 53, "electronic_thermal_conductivity_by_wiedemann_franz_300K_W_per_m_K": 29, "plasma_energy_eV": 1.9, "plasma_energy_by_axis_eV": {"a": 1.9, "c": 1.9}, "root_mean_square_fermi_speed_1e6_m_per_s": 0.41, "states_of_both_spins_at_fermi_level_per_eV_per_atom": 0.09, "electron_phonon_coupling_lambda": 0.1, "transport_electron_phonon_coupling": 0.1, "phonon_energy_below_which_half_of_the_transport_coupling_lies_meV": 35, "phonon_energy_below_which_half_of_the_resistivity_at_77K_lies_meV": 20}, "measured": ["Measured on TiO (phase not stated): resistivity 170 μΩ cm.", "Measured on TiO (B1, Fm-3m): resistivity 285 μΩ cm (298 K).", "Measured on TiO (α-TiO (NaCl type), Fm-3m): resistivity 281 μΩ cm (298 K, high-temperature phase, quenched from 1100 C)."], "ground_state": {"method": "r²SCAN", "program": "dft", "energy_above_hull_meV_per_atom": 0, "magnetic_order": "none"}, "notes_on_the_results": {"notes": ["In μΩ cm, the resistivity is 1207 times the transport coupling, λ_tr, over the square of the plasma energy in eV, times 0.82 for how fully 300 K excites the phonons, and times 0.93 for the rest: the current favours the states that scatter least, and the bands change within kT of the Fermi level. The rise with temperature and the value at 77 K are by Ziman's formula, which at 77 K lay 10 to 80% above the full Boltzmann equation in our tests.", "The wire is a square one along c, the best of three directions at right angles, whose walls scatter every electron diffusely. Wires in other directions may differ: in our two tests on cubic metals, they gave up to 7% more in NiAl, and about twice as much in ReO₃.", "The mean free path isn't scaled to the converged plasma energy, and its convergence with the mesh for the Fermi surface wasn't checked. With an eighth of the points on the mesh for the Fermi surface, the resistivity comes out 4% higher, and changes by up to 4% along single directions, and the wire's differs by 12%. The full mesh's density of states is within 3% of the converged one. The phonons' own mesh wasn't refined. At q = (0.5, 0, 0) and q = (0.5, 0, 0.5) in the reciprocal axes of the cell that is given, where a distortion would double the primitive cell, the phonons are merely interpolated, so an instability there could be missed."]}, "run_times": {"this_property": ["r²SCAN single point, 2 runs (6 atoms): 5 s (200 k-points) and 6 s (1,700 k-points) on 4 vCPUs (AMD EPYC).", "r²SCAN relaxation (6 atoms, 832 k-points, 4 steps): 12 s on 4 vCPUs (AMD EPYC).", "r²SCAN DFPT electron–phonon coupling with its ground state, Boltzmann resistivity and Eliashberg equations (6 atoms, 972 k-points, 36-point q-mesh, 18,432-point fine k- and q-mesh): 59 min on 60 vCPUs (Intel Xeon).", "Together these used 59 vCPU-hours."]}}